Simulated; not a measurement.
{"material": "amorphous Nb₃₁Hf₃₀La₂₆Y₁₃ oxide", "family": "amorphous high-κ oxides", "design": {"base": "La", "second": "Nb", "second_percent": 31, "third": "Y", "third_percent": 13, "fourth": "Hf", "fourth_percent": 30, "nitrogen": 0}, "nominal_atomic_percent": {"Hf": 10.14, "La": 8.78, "Nb": 10.47, "O": 66.22, "Y": 4.39}, "method": "One cell of this glass, which learned potentials quenched from the melt and DFT then relaxed. One cell's values scatter about the glass's. Springs kept the hot anions from pairing. So fast a quench leaves more disorder than a real glass has, and the composition may really crystallise or unmix. VASP then calculated the cells in r²SCAN+rVV10 at one k-point, without spin. A cell counts as relaxed if no force is over 0.15 eV/Å. A learned potential proposes how the ions follow a strain or a field, and directions in which it slides are pinned. That can leave one cell's modulus a fifth too high. The moduli are Voigt's averages, an upper bound. Neighbours are counted within 1.32 times the cation's usual distance to its three nearest anions, and their means are over the cations. The mean bond length averages each kind of bond's median. The formation energy is from the elements' crystals and molecules, whose runs had their own cutoff and k-meshes, with no correction. The electrons' responses are plain r²SCAN's. The spectrum is of independent electrons on a finer mesh, with the empty bands raised by HSE06's shift. Tauc's line is fitted where α is 30,000 to 200,000 per cm, and no gap is given where it ends well below the cells' lowest transitions. The index is at 633 nm, from ε∞ in a finite field, with that spectrum's dispersion.", "check_against_measurements": {"summary": "Against measurements on dense films and bulk glasses of oxides and oxynitrides, this method's mean error, and its root-mean-square error in a change, were: density 1% low and 5% (45 cases); Young's modulus 18% low and 21% (29 cases); index 1% high and 3% (34 cases); dielectric constant κ 3% low and 37% (76 cases); Tauc gap 13% low and 23% (31 cases, and 1 with no value). Over amorphous materials of all sorts, they were 1% high and 2% for 50 bond lengths, and 1% high and 13% for 53 coordination numbers. No formation energy or thermal conductivity was compared.", "properties": {"density": {"bar": "met", "least_change_taken_as_resolved": "12%"}, "Young's modulus": {"bar": "missed, with an error in a change of 21% (23% among films), against a bar of 11% and 64% for predicting no change", "least_change_taken_as_resolved": "26%"}, "refractive index": {"bar": "missed, with an error in a change of 4.1% among films, against a bar of 3.5% and 19% for predicting no change", "least_change_taken_as_resolved": "7%"}, "dielectric constant κ": {"bar": "missed, with an error in a change of 37% (45% among films), against a bar of 15% and 90% for predicting no change", "least_change_taken_as_resolved": "57%"}, "Tauc gap": {"bar": "missed, with an error in a change of 23%, against a bar of 9% and 39% for predicting no change", "least_change_taken_as_resolved": "26%"}, "mean bond length": {"bar": "missed, with an error in a change of 2.7% among films, against a bar of 2% and 22% for predicting no change", "least_change_taken_as_resolved": "4%"}, "mean coordination number": {"bar": "missed, with an error in a change of 13% (15% among films), against a bar of 10% and 69% for predicting no change", "least_change_taken_as_resolved": "17%"}}}, "atoms_in_the_cell": {"Hf": 10, "La": 9, "Nb": 11, "O": 67, "Y": 4}, "density_g_per_cm3": 6.6, "youngs_modulus_gpa": 115.744, "mean_coordination": 6.588, "mean_bond_length_angstrom": 2.226, "formation_energy_ev_per_atom": -3.499, "bulk_modulus_gpa": 103.519, "shear_modulus_gpa": 44.055, "failures": [], "structure_from_the_learned_potential": {"cubic_cell_side_angstrom": 11.14, "positions_angstrom": {"Hf": [[0.15, 7.345, 6.639], [10.467, 0.629, 2.148], [1.822, 5.161, 5.043], [4.019, 1.672, 8.559], [10.056, 3.637, 3.206], [1.96, 2.007, 3.421], [6.875, 4.067, 9.552], [6.789, 1.506, 6.87], [4.329, 7.909, 9.819], [2.443, 9.599, 7.82]], "La": [[2.62, 9.888, 1.77], [9.39, 10.062, 7.77], [8.431, 7.405, 4.403], [3.278, 5.031, 8.307], [0.912, 2.161, 6.98], [4.862, 2.269, 1.406], [3.48, 5.736, 1.363], [1.521, 2.164, 10.959], [5.109, 4.152, 5.062]], "Nb": [[9.422, 9.212, 1.061], [6.039, 11.076, 10.293], [0.549, 7.024, 2.736], [5.928, 8.585, 1.949], [8.747, 4.571, 6.493], [6.917, 5.096, 1.633], [8.91, 1.475, 9.957], [9.964, 4.888, 11.07], [0.293, 10.016, 4.826], [4.129, 0.544, 5.127], [6.324, 6.878, 7.08]], "O": [[5.765, 6.588, 9.086], [3.491, 6.129, 4.641], [5.864, 4.217, 0.213], [0.703, 3.415, 4.436], [6.909, 1.359, 0.055], [9.89, 10.2, 3.702], [6.037, 0.883, 4.792], [0.276, 3.998, 10.472], [5.762, 0.456, 8.44], [2.826, 3.839, 6.097], [9.306, 1.765, 3.426], [7.906, 5.691, 11.094], [5.799, 8.107, 5.812], [3.073, 3.572, 0.788], [4.972, 5.534, 6.879], [1.659, 5.487, 2.894], [10.094, 8.798, 5.738], [7.207, 5.927, 5.643], [7.004, 9.221, 3.417], [8.128, 0.163, 6.243], [5.088, 3.402, 8.906], [8.662, 10.839, 1.623], [4.288, 8.12, 2.773], [10.065, 3.451, 6.994], [9.9, 7.74, 2.28], [5.183, 7.306, 0.515], [2.314, 1.205, 5.298], [3.77, 10.437, 3.783], [4.727, 1.921, 6.626], [0.54, 8.652, 8.22], [10.439, 5.187, 1.771], [2.651, 1.044, 1.659], [0.051, 0.001, 6.247], [0.939, 0.207, 3.445], [5.347, 10.198, 1.101], [2.38, 2.907, 8.804], [0.215, 6.62, 4.647], [9.274, 4.799, 4.6], [1.662, 8.884, 5.934], [7.69, 5.199, 8.106], [10.316, 6.388, 10.086], [8.037, 10.923, 9.615], [1.284, 8.667, 3.442], [0.36, 2.457, 2.092], [2.388, 0.412, 8.232], [0.094, 10.056, 1.15], [5.944, 9.211, 9.837], [8.739, 3.447, 10.446], [7.27, 3.256, 6.012], [1.552, 7.501, 1.188], [5.355, 4.516, 2.643], [3.746, 8.058, 7.85], [10.187, 1.102, 8.687], [6.994, 6.73, 2.586], [4.316, 0.922, 10.464], [3.904, 10.315, 6.395], [3.942, 2.319, 3.686], [1.503, 5.95, 6.927], [9.68, 6.274, 6.786], [8.163, 3.91, 2.202], [9.753, 8.865, 10.391], [10.198, 1.32, 0.2], [2.842, 6.495, 10.183], [7.635, 8.536, 0.771], [2.674, 9.238, 9.975], [7.625, 2.358, 8.572], [7.777, 8.076, 7.791]], "Y": [[0.863, 7.855, 10.259], [7.693, 7.567, 9.919], [3.795, 8.323, 4.991], [7.879, 0.06, 3.986]]}}, "structure_relaxed_by_dft": {"cubic_cell_side_angstrom": 11.133, "positions_angstrom": {"Hf": [[0.151, 7.321, 6.614], [10.431, 0.651, 2.157], [1.856, 5.148, 5.056], [4.002, 1.671, 8.563], [10.107, 3.655, 3.222], [1.961, 2.002, 3.42], [6.836, 4.125, 9.52], [6.78, 1.476, 6.873], [4.322, 7.911, 9.801], [2.427, 9.581, 7.805]], "La": [[2.578, 9.871, 1.784], [9.418, 10.046, 7.775], [8.392, 7.416, 4.412], [3.252, 5.025, 8.313], [0.891, 2.133, 6.991], [4.839, 2.244, 1.393], [3.504, 5.742, 1.338], [1.481, 2.164, 10.956], [5.115, 4.11, 5.095]], "Nb": [[9.414, 9.219, 1.041], [6.032, 11.073, 10.289], [0.547, 6.946, 2.717], [5.923, 8.587, 1.941], [8.717, 4.559, 6.45], [6.947, 5.075, 1.599], [8.89, 1.525, 9.93], [9.864, 4.882, 0.073], [0.321, 9.978, 4.799], [4.122, 0.535, 5.13], [6.322, 6.858, 7.083]], "O": [[5.77, 6.572, 9.092], [3.541, 6.099, 4.675], [5.823, 4.247, 0.219], [0.718, 3.423, 4.44], [6.883, 1.359, 0.079], [9.885, 10.262, 3.736], [6.03, 0.859, 4.792], [0.172, 3.987, 10.593], [5.738, 0.456, 8.437], [2.837, 3.81, 6.111], [9.259, 1.822, 3.416], [7.828, 5.699, 11.013], [5.832, 8.088, 5.791], [3.067, 3.574, 0.789], [4.976, 5.52, 6.906], [1.752, 5.481, 2.914], [10.1, 8.775, 5.693], [7.178, 5.903, 5.612], [7.0, 9.221, 3.404], [8.139, 0.148, 6.261], [5.045, 3.412, 8.915], [8.642, 10.829, 1.651], [4.296, 8.102, 2.777], [10.061, 3.454, 6.93], [9.899, 7.786, 2.281], [5.17, 7.324, 0.501], [2.315, 1.201, 5.296], [3.742, 10.419, 3.788], [4.728, 1.907, 6.626], [0.527, 8.605, 8.217], [10.559, 5.297, 1.881], [2.632, 1.047, 1.652], [0.155, 11.05, 6.304], [0.925, 0.225, 3.454], [5.338, 10.2, 1.097], [2.34, 2.896, 8.807], [0.237, 6.582, 4.63], [9.195, 4.792, 4.546], [1.687, 8.812, 5.939], [7.656, 5.212, 8.042], [10.26, 6.386, 10.234], [8.017, 10.948, 9.589], [1.244, 8.666, 3.456], [0.362, 2.465, 2.097], [2.391, 0.4, 8.245], [0.083, 10.105, 1.145], [5.928, 9.209, 9.812], [8.692, 3.482, 10.364], [7.262, 3.22, 5.999], [1.573, 7.502, 1.204], [5.524, 4.385, 2.684], [3.753, 8.038, 7.83], [10.203, 1.155, 8.689], [6.984, 6.72, 2.526], [4.3, 0.919, 10.457], [3.904, 10.297, 6.405], [3.945, 2.297, 3.689], [1.486, 5.911, 6.935], [9.654, 6.266, 6.729], [8.436, 4.003, 1.884], [9.754, 8.896, 10.352], [10.119, 1.365, 0.229], [2.839, 6.483, 10.184], [7.625, 8.56, 0.749], [2.671, 9.217, 9.958], [7.567, 2.375, 8.559], [7.779, 8.081, 7.768]], "Y": [[0.861, 7.813, 10.261], [7.694, 7.597, 9.898], [3.816, 8.296, 5.003], [7.884, 0.07, 4.001]]}}, "run_times": ["melt and quench on the learned potential PET-MAD-S 1.6 (with VASP's single points, to correct its pressure), 6 runs (100 to 103 atoms): 6,245 to 8,738 s each on 4 vCPUs (AMD EPYC, Intel Xeon).", "r²SCAN+rVV10 relaxation in VASP, 6 runs (100 to 103 atoms): 887 to 2,274 s each on 16 vCPUs (AMD EPYC, Intel Xeon).", "r²SCAN response to a field in VASP, 4 runs (100 to 103 atoms): 2,128 to 4,144 s each on 16 vCPUs (AMD EPYC, Intel Xeon).", "r²SCAN+rVV10 force constants in VASP, 4 runs (100 to 103 atoms): 639 to 1,722 s each on 16 vCPUs (AMD EPYC).", "r²SCAN+rVV10 elastic constants in VASP, 6 runs (100 to 103 atoms): 1,444 to 3,442 s each on 16 vCPUs (AMD EPYC, Intel Xeon).", "HSE06 levels in VASP, 4 runs (100 to 103 atoms): 380 to 704 s each on 16 vCPUs (AMD EPYC).", "r²SCAN optical spectrum in VASP, 4 runs (100 to 103 atoms): 746 to 1,537 s each on 16 vCPUs (AMD EPYC, Intel Xeon)."]}